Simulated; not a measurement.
{"formula": "CaIn", "space_group": "Pm-3m", "property": "optical response and colour of a metal", "method": {"name": "r²SCAN", "program": "dft", "known_error": "In our tests on 21 metals, its reflectance near 633 nm missed the measured one by 4 percentage points in the median, but by 19 to 28 in copper, TiN and AuAl₂, and in an earlier test by 38 in VN."}, "notes": ["The spectrum is that of independent particles, without local fields or spin–orbit coupling. The free electrons' damping isn't calculated, but taken as 0.1 eV. The transitions between bands are smeared by 0.1 eV, and their lifetimes, which would smooth peaks and dips, are left out.", "A reflectance is a flat surface's at normal incidence, and the colour is that of its mirror reflection in daylight. They and ε are means over polarisations. The film is free-standing and has that mean ε, and the sunlight is AM1.5G. The sphere is far smaller than the wavelength, and a value for a range is a mean over photon energy. The dip is the lowest clear local minimum from 390 to 750 nm, and its place is only rough.", "The lowest plasmon is taken as the first energy at which ε₁ rises through zero with an ε₂ under 2, or under 5 if that zero is sharp. The strongest peak of energy loss can lie far higher. Over 8 eV ε₁ often grazes zero, so the plasmon can be many eV wide, and another zero could have counted. Its energy hasn't been tested against measurement.", "The remaining notes are on the crystal's structure and ground state.", "A real form can lie above another if it is made at high pressure or temperature. DFT can also misrank two forms, as r²SCAN puts rutile above anatase, and hcp Co above bcc."], "caution": "The crystal's structure or ground state is in some doubt; see the notes after the results.", "values": {"unscreened_plasma_energy_of_free_electrons_eV": 6.39, "lowest_plasmon_eV": 10.61, "interband_onset_eV": null, "reflectance_percent": {"450 nm": 58, "550 nm": 58, "633 nm": 70, "650 nm": 70}, "permittivity_at_633_nm": {"ε1": -12, "ε2": 12}, "dip_in_reflectance": {"wavelength_nm": 510, "reflectance_percent": 48}, "interband_ε2": {"0.5 eV": 1.6, "0.75 eV": 8.9, "1 eV": 12, "1.25 eV": 16, "1.5 eV": 20, "2 eV": 10, "3 eV": 8.3, "5 eV": 5.6}, "plasmonic_quality_−ε1/ε2_at_633_nm": 1.0, "colour_CIELAB": {"L*": 81, "a*": 10, "b*": 2, "C*": 11}, "sunlight_absorbed_by_an_opaque_piece_percent": 33, "daylight_through_a_10_nm_film_percent": 39, "absorption_of_a_small_sphere_in_water_um2_per_um3": {"400 to 700 nm": 24, "700 to 1350 nm": 6.0}, "mean_interband_ε2_from_800_to_2500_nm": 12}, "structure": {"cell": {"a": 3.839}, "sites": [["Ca", "1a", 0, 0, 0], ["In", "1b", 0.5, 0.5, 0.5]], "relaxed_in": "r²SCAN", "starting_structure": "a guess, made by putting other elements into another crystal's structure, and relaxing or resizing it with learned potentials"}, "ground_state": {"method": "r²SCAN", "program": "dft", "energy_above_hull_meV_per_atom": 7, "magnetic_order": "none"}, "notes_on_the_results": {"notes": ["With the transitions between bands, the lowest plasmon lies at 10.61 eV, where the mean ε₁ rises through zero and ε₂, with the free electrons' part, is 0.36.", "Up to 8 eV, the mean ε₂ of the transitions between bands has local peaks of 21 at 1.5 eV, 12 at 2.6 eV, 5.6 at 5.0 eV and 2.6 at 7.4 eV. It is already over 1 at 0.3 eV, the lowest energy that is looked at, so no onset is given. A clear window, in which it stays under 1 just above the plasmon, is looked for only where the plasmon lies under 5 eV.", "Between 0.5 and 5 eV, a small sphere of it in water absorbs with its most prominent peak at 4.16 eV, where its cross-section for each volume is 104 μm² per μm³ and ε is −2.5 + 4.0i. The sphere's plasmon needs ε₁ near −3.5 and a small ε₂.", "The remaining notes are on the crystal's structure and ground state.", "The crystal's relaxation began in space group Pmma with 4 atoms in the primitive cell, and ended within 0.03 Å of the higher symmetry of space group Pm-3m.", "The crystal lies 7 meV per atom above another structure of this formula, one from the Materials Project in space group I4/mmm."]}, "run_times": {"this_property": ["r²SCAN single point with independent-particle optics (2 atoms, 11×11×11 k-mesh, 35 bands, k·p interpolation between the k-points): 26 s on 4 vCPUs (Intel Xeon)."]}}